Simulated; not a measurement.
{"formula": "Y0.238Mg0.762NiSb", "space_group": "F-43m", "property": "random alloy", "of": {"alloy": "Y1-xMgxNiSb", "x": 0.762}, "method": {"name": "r²SCAN on a special quasirandom cell of 63 atoms, at 0 K and without the entropy of mixing", "program": "The DFT code, and icet 4.0 for the arrangement", "known_error": "We have no test on such alloys, and in our tests on eight alloys of two metals, the mixing energy missed the measured or fitted one by 17 meV per atom on average, and by 48 in Cu–Au."}, "notes": ["Y and Mg differ by an odd number of valence electrons. The cell has no spin and no defect to compensate that, where a real alloy may trap or compensate its carriers.", "Neither end member was found to have moments, and the cell was calculated without spin.", "The distances are means over each shared site's 4 nearest atoms."], "structure": {"cell": {"a": 6.124}, "sites": [[{"Y": 0.238, "Mg": 0.762}, "4a", 0, 0, 0], ["Ni", "4c", 0.25, 0.25, 0.25], ["Sb", "4b", 0.5, 0.5, 0.5]], "relaxed_in": "r²SCAN", "starting_structure": "one between the relaxed YNiSb and MgNiSb, both begun in the structure of YNiSb, which is a measured one from the Crystallography Open Database"}, "values": {"mixing_energy_meV_per_atom": 33.4, "interaction_parameter_eV_per_shared_site": 0.553, "formation_energy_eV_per_atom": -0.537, "density_g_per_cm3": 6.37, "volume_Å3_per_atom": 19.14, "volume_above_vegards_law_percent": 1.0, "mean_nearest_neighbour_distances_Å": {"Y–Ni": 2.7, "Mg–Ni": 2.64}}, "ground_state": {"method": "r²SCAN", "program": "dft", "energy_above_hull_meV_per_atom": 33}, "notes_on_the_results": {"notes": ["The cell has no gap in r²SCAN, so HSE06 wasn't run.", "The mixing energy takes the end members on the cell's own k-points, and would be 33.7 meV per atom with them on their usual meshes. In our tests on small cells of metals, the k-points left errors of up to 4 meV per atom in the mixing energy.", "The structure is the supercell's average, in YNiSb's symmetry, and the atoms lie up to 0.15 Å from its sites. A learned potential took the relaxation's first steps, and DFT finished it.", "The formation energy is relative to hcp Mg, hcp Y (ferromagnetic in r²SCAN, unlike the real metal; the moments lower that metal by about 40 meV per Y atom), ferromagnetic fcc Ni and rhombohedral Sb."]}, "run_times": {"this_property": ["r²SCAN single point, 4 runs (3 atoms): from 4 s (6×6×6 k-mesh) to 7 s (5×5×5 k-mesh, spin-polarised) on 4 vCPUs (AMD EPYC), summing to 22 s.", "r²SCAN relaxation (3 atoms, 7×7×7 k-mesh, 4 steps): 6 s on 4 vCPUs (AMD EPYC).", "r²SCAN single point with band energies, 3 runs (3 atoms, 7×7×7 k-mesh): from 5 s (bands at 11 k-points) to 7 s (bands at 73 k-points) on 4 vCPUs (AMD EPYC), summing to 17 s.", "r²SCAN+SOC single point with band energies (3 atoms, 6×6×6 k-mesh, bands at 10 k-points): 8 s on 4 vCPUs (AMD EPYC).", "The learned potential PET-OMat, first guess at the structure, which DFT may not use (3 atoms): 10 s on 4 vCPUs (AMD EPYC).", "r²SCAN single point, 7 runs (3 atoms): from 5 s (6×6×6 k-mesh, spin-polarised) to 47 s (1,680 k-points) on 4 vCPUs (AMD EPYC), summing to 1.9 min.", "r²SCAN single point (63 atoms, 80 k-points): 3.4 min on 16 vCPUs (AMD EPYC).", "r²SCAN relaxation, 4 runs (3 atoms): from 6 s (7×7×7 k-mesh, 5 steps) to 14 s (16×16×16 k-mesh, 4 steps) on 4 vCPUs (AMD EPYC), summing to 35 s.", "r²SCAN relaxation (63 atoms, 48 k-points, 4 steps): 4.1 min on 16 vCPUs (AMD EPYC).", "r²SCAN single point with band energies (3 atoms, 9×9×9 k-mesh, bands at 145 k-points): 8 s on 4 vCPUs (AMD EPYC).", "The learned potential PET-MAD, relaxations of the shaken end members, with the choice of their supercell (63 atoms): 25 s on 4 vCPUs (AMD EPYC).", "icet and the learned potential PET-MAD, search for a special quasirandom structure, and its relaxation to start DFT from (63 atoms): 41 s on 4 vCPUs (AMD EPYC).", "Together these used 2.3 vCPU-hours.", "Of these, the runs added for a random alloy's supercell (methods run: r²SCAN, a learned potential) used 2.3 vCPU-hours.", "A calculation may also rest on runs that weren't added for it.", "Its runs, timed or not, include those on its pure end members."]}}